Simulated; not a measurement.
{"formula": "SbOF3", "space_group": "P-1", "property": "Seebeck coefficient against doping and temperature", "of": {"carriers": "electrons"}, "method": {"name": "Boltzmann equation at a constant relaxation time, on r²SCAN's bands with spin–orbit coupling and without rVV10", "program": "The DFT code and BoltzTraP2 26.3.1", "known_error": "In our only tests with gaps over 1 eV in r²SCAN, on three oxides and TiCoSb, whose gaps reach 2.2 eV, it fell short of all 14 measured coefficients, typically by a third."}, "notes": ["BoltzTraP2 interpolated the bands from 149 k-points that symmetry leaves distinct, and misses further points near the edges by about 1 meV.", "Each mass is that of one parabolic band with as many electrons and the same conductivity or Seebeck coefficient.", "The values without an axis are for grains of all orientations side by side. In so low a symmetry the axes are the conductivity's principal ones, which are found anew at each doping and temperature.", "While one sign of carrier conducts, the coefficient depends on how the relaxation time changes with energy, and not on its length. The second set of values has scattering in proportion to the density of states, which in doped crystals missed measurements by more, nearly always falling short, and sometimes had the wrong sign.", "The highest power factor is sought among the dopings of 10¹⁷ to 10²¹ per cm³ that give the coefficient the carriers' own sign, and leave the Fermi level within 0.5 eV of the gap.", "Doping only moves the Fermi level in the static crystal's bands, which is crude at 10²¹ per cm³. Phonon drag and polarons are left out, and whether the crystal can be so doped or so heated isn't calculated.", "The remaining notes are on the crystal's structure and ground state.", "The gap of a halide in r²SCAN+rVV10 is typically 25 to 35% too narrow, by our tests."], "caution": "The crystal's structure or ground state is in some doubt; see the notes after the results.", "values": {"net_doping_per_cm3": [1e+18, 1e+19, 1e+20, 1e+21], "seebeck_coefficient_microvolt_per_K": {"300 K": [-451, -257, -95, -24], "600 K": [-542, -345, -162, -45], "900 K": [-596, -399, -209, -65]}, "seebeck_coefficient_with_scattering_by_density_of_states_microvolt_per_K": {"300 K": [-399, -210, -63, -5], "600 K": [-490, -294, -117, -9], "900 K": [-541, -344, -157, -18]}, "seebeck_coefficient_by_axis_microvolt_per_K": {"best conducting": {"300 K": [-451, -257, -96, -24], "600 K": [-543, -347, -164, -47], "900 K": [-598, -401, -212, -68]}, "second": {"300 K": [-451, -258, -96, -25], "600 K": [-544, -347, -164, -48], "900 K": [-599, -401, -212, -68]}, "third": {"300 K": [-449, -255, -93, -19], "600 K": [-538, -341, -158, -37], "900 K": [-589, -392, -201, -52]}}, "conductivity_over_relaxation_time_1e18_per_ohm_m_s": {"300 K": [0.039, 0.39, 3.8, 29], "600 K": [0.037, 0.37, 3.6, 28], "900 K": [0.035, 0.35, 3.4, 27]}, "conductivity_over_relaxation_time_by_axis_1e18_per_ohm_m_s": {"best conducting": {"300 K": [0.049, 0.48, 4.7, 38], "600 K": [0.047, 0.47, 4.5, 37], "900 K": [0.045, 0.45, 4.3, 35]}, "second": {"300 K": [0.041, 0.41, 4.0, 32], "600 K": [0.04, 0.4, 3.9, 32], "900 K": [0.038, 0.38, 3.7, 30]}, "third": {"300 K": [0.028, 0.27, 2.6, 17], "600 K": [0.026, 0.26, 2.4, 17], "900 K": [0.024, 0.24, 2.3, 16]}}, "fermi_level_above_the_conduction_band_bottom_eV": {"300 K": [-0.07, 0.0, 0.1, 0.43], "600 K": [-0.2, -0.07, 0.08, 0.42], "900 K": [-0.35, -0.16, 0.04, 0.41]}, "conductivity_mass_in_electron_masses": {"300 K": [0.72, 0.72, 0.75, 0.96], "600 K": [0.75, 0.76, 0.78, 0.99], "900 K": [0.79, 0.8, 0.82, 1.0]}, "seebeck_mass_in_electron_masses": {"300 K": [0.72, 0.72, 0.73, 0.78], "600 K": [0.73, 0.73, 0.74, 0.76], "900 K": [0.74, 0.74, 0.75, 0.74]}, "highest_power_factor_over_relaxation_time_1e10_W_per_m_K2_s": {"300 K": 3.6, "600 K": 9.7, "900 K": 17}, "doping_at_that_power_factor_per_cm3": {"300 K": 5e+19, "600 K": 1e+20, "900 K": 3e+20}, "seebeck_coefficient_at_that_power_factor_microvolt_per_K": {"300 K": -131, "600 K": -136, "900 K": -143}, "gap_of_these_bands_eV": 3.69}, "structure": {"cell": {"a": 5.428, "b": 7.787, "c": 8.277, "alpha": 95.44, "beta": 115.02, "gamma": 100.42}, "sites": [["Sb", "2i", 0.0284, 0.0281, 0.2103], ["Sb", "2i", 0.0877, 0.3159, 0.5736], ["O", "2i", 0.0314, 0.7688, 0.6785], ["O", "2i", 0.1288, 0.8903, 0.3969], ["F", "2i", 0.0641, 0.8587, 0.0159], ["F", "2i", 0.184, 0.4475, 0.8003], ["F", "2i", 0.2336, 0.559, 0.5192], ["F", "2i", 0.3437, 0.1038, 0.9061], ["F", "2i", 0.4011, 0.1293, 0.2699], ["F", "2i", 0.4458, 0.2766, 0.6463]], "relaxed_in": "r²SCAN+rVV10", "starting_structure": "a calculated one from the Alexandria database"}, "ground_state": {"method": "r²SCAN+rVV10", "program": "dft", "energy_above_hull_meV_per_atom": 33, "magnetic_order": "none"}, "notes_on_the_results": {"notes": ["The bands have a gap of 3.69 eV, against a gap of 3.68 eV without spin–orbit coupling.", "Within 0.3 eV of their bottom, the conduction bands have minima at Γ (one valley).", "The remaining notes are on the crystal's structure and ground state.", "The crystal's relaxation moved far from the starting structure.", "Another structure of this formula, one built by analogy with a form of IOF₃, in space group P2_12_12_1, whose strongest bonds, judged by their lengths, form a three-dimensional network, lies 27 meV per atom below the crystal."]}, "run_times": {"this_property": ["r²SCAN single point (20 atoms, 40 k-points): 17 s on 4 vCPUs (AMD EPYC).", "r²SCAN single point (20 atoms, 140 k-points): 16 s on 16 vCPUs (AMD EPYC).", "r²SCAN single point with band energies, 2 runs (20 atoms, 40 k-points): 8 s (bands at 14 k-points) and 24 s (bands at 128 k-points) on 16 vCPUs (AMD EPYC).", "r²SCAN+SOC single point with band energies, 3 runs (20 atoms, 40 k-points): from 19 s (bands at 7 k-points) to 36 s (bands at 111 k-points) on 16 vCPUs (AMD EPYC), summing to 82 s.", "BoltzTraP2, band interpolation and Boltzmann transport (20 atoms, 11 bands, 149 irreducible k-points): 6 s on 4 vCPUs (AMD EPYC).", "BoltzTraP2, band interpolation and search for valleys (20 atoms, 11 bands, 149 irreducible k-points): 3 s on 4 vCPUs (AMD EPYC).", "Together these used 36 vCPU-minutes."]}}